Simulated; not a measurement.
{"material": "PdSn₃ with Sb on 7 of 24 Sn sites", "family": "alloyed compounds of solder joints and wire bonds", "design": {"compound": "PdSn3", "pad_additive": "none", "pad_percent": 50, "solder_additive": "Sb", "solder_percent": 30}, "formula": "Pd8Sn17Sb7", "started_from": "a measured structure of the plain compound (Solid State Sciences 6, 147, 2004; Crystallography Open Database 1536193)", "space_group_of_that_start": "Cmce", "method": "r²SCAN, at 0 K, with the cell and atoms relaxed and without spin–orbit coupling", "check_against_measurements": {"summary": "For plain compounds the change of volume passed its check against diffraction, where differences between two missed by 1.6 percentage points (root mean square, 106 crystals), or 2.1 for those of Fe and Co (19). So did an additive's effect on it in alloys without Fe or Co, missing by 0.8 in 10 series. The heat was compared with calorimetry on 52 crystals, and on 11 additions, whose effects it missed by 3.7 kJ for each mole of atoms, against a bar of 2.5, and the energy above rivals is unchecked.", "properties": {"change of volume": {"bar": "missed, with an error in an additive's effect of 1.01 percentage points in alloys with Fe or Co, the only ones that missed, against a bar of 1 and 1.7 for predicting no change", "least_change_taken_as_resolved": "2.2 percentage points"}, "heat of reaction": {"bar": "missed, with an error in a change of 11 kJ for each mole of atoms, against a bar of 8 and 27 for predicting no change", "least_change_taken_as_resolved": "11.1 kJ/mol of atoms"}}}, "warnings": "The compound is in the lowest of the ordered structures that were tried, which isn't always the one that is known, and it may form only when hot or under pressure. Most measured compounds of Cu, Ni, Fe and Co give out more heat than is calculated, so a positive heat needn't mean that one doesn't form. The rivals are the elements and a list of binary compounds, calculated in the same way, with no solid solutions or ternary compounds. Phonons aren't tested.", "volume_change_on_forming_from_the_solid_elements_percent": -7.61, "heat_of_formation_kJ_per_mole_of_atoms": -23.42, "energy_above_its_rivals_kJ_per_mole_of_atoms": 7.17, "rivals_lowest_mixture_by_shares_of_the_atoms": {"Sb": 0.188, "PdSn2": 0.75, "SnSb": 0.062}, "largest_move_of_an_atom_on_relaxing_angstrom": 0.06, "largest_strain_of_the_cells_shape_percent": 0.7, "passes_the_test_of_stability": false, "test_of_stability": "On relaxing, no atom moves by over 0.6 Å and the cell's shape strains by at most 12%. The crystal also lies at most 5 kJ for each mole of atoms above its rivals, or, if the compound without additives already lies above its own rivals, at most 5 kJ more than that.", "volume_cubic_angstrom_per_atom": 23.363, "density_g_per_cm3": 8.266, "structure_before_relaxing": {"cell_angstrom": [[9.2909, 0.0, 0.0], [-0.0431, 9.2908, 0.0], [-2.3119, -2.3227, 8.7015]], "symbols": ["Pd", "Pd", "Pd", "Pd", "Sn", "Sn", "Sn", "Sn", "Sb", "Sn", "Sb", "Sn", "Sn", "Sb", "Sn", "Sb", "Pd", "Pd", "Pd", "Pd", "Sn", "Sn", "Sn", "Sn", "Sb", "Sn", "Sb", "Sn", "Sn", "Sb", "Sn", "Sn"], "fractional_positions": [[0.0427, 0.0427, 0.1708], [0.4573, 0.4573, 0.8292], [0.4573, 0.9573, 0.8292], [0.5427, 0.0427, 0.1708], [0.5895, 0.2504, 0.0], [0.4105, 0.7496, 0.0], [0.7496, 0.9105, 0.0], [0.2504, 0.0895, 0.0], [0.83375, 0.16445, 0.3372], [0.16625, 0.83555, 0.6628], [0.33555, 0.16625, 0.6628], [0.66445, 0.83375, 0.3372], [0.33485, 0.00415, 0.3372], [0.66515, 0.99585, 0.6628], [0.49585, 0.66515, 0.6628], [0.50415, 0.33485, 0.3372], [0.5427, 0.5427, 0.1708], [0.9573, 0.9573, 0.8292], [0.9573, 0.4573, 0.8292], [0.0427, 0.5427, 0.1708], [0.0895, 0.7504, 0.0], [0.9105, 0.2496, 0.0], [0.2496, 0.4105, 0.0], [0.7504, 0.5895, 0.0], [0.33375, 0.66445, 0.3372], [0.66625, 0.33555, 0.6628], [0.83555, 0.66625, 0.6628], [0.16445, 0.33375, 0.3372], [0.83485, 0.50415, 0.3372], [0.16515, 0.49585, 0.6628], [0.99585, 0.16515, 0.6628], [0.00415, 0.83485, 0.3372]]}, "structure_after_relaxing": {"cell_angstrom": [[9.2376, 0.0321, -0.0049], [-0.0108, 9.2541, 0.0094], [-2.3111, -2.3128, 8.7445]], "symbols": ["Pd", "Pd", "Pd", "Pd", "Sn", "Sn", "Sn", "Sn", "Sb", "Sn", "Sb", "Sn", "Sn", "Sb", "Sn", "Sb", "Pd", "Pd", "Pd", "Pd", "Sn", "Sn", "Sn", "Sn", "Sb", "Sn", "Sb", "Sn", "Sn", "Sb", "Sn", "Sn"], "fractional_positions": [[0.0414, 0.04143, 0.171], [0.45488, 0.45673, 0.82957], [0.45843, 0.95885, 0.82814], [0.54102, 0.04578, 0.1729], [0.58999, 0.2518, 0.00217], [0.41387, 0.75218, 0.00196], [0.74892, 0.91019, 0.00066], [0.24767, 0.08503, -0.0019], [0.8375, 0.16325, 0.33438], [0.16547, 0.8353, 0.66344], [0.33383, 0.1632, 0.66417], [0.66554, 0.83578, 0.33507], [0.33022, 0.00114, 0.33497], [0.66877, 0.99914, 0.66438], [0.49901, 0.66871, 0.66672], [0.50073, 0.33138, 0.33719], [0.53783, 0.54197, 0.17377], [0.95572, 0.955, 0.82773], [0.95982, 0.45888, 0.82496], [0.04441, 0.5426, 0.16787], [0.09033, 0.75163, 0.00285], [0.91339, 0.25135, -0.00176], [0.24895, 0.40865, -0.00127], [0.74899, 0.58641, 0.00224], [0.33439, 0.66822, 0.33704], [0.66484, 0.33456, 0.66725], [0.83371, 0.66434, 0.66461], [0.16585, 0.33522, 0.33269], [0.83221, 0.50214, 0.3335], [0.17008, 0.49968, 0.66227], [0.99957, 0.16793, 0.66546], [0.00264, 0.83153, 0.33595]]}, "additives_sites": "One ordered arrangement, the lowest that the learned potential PET-MAD found on relaxing candidates. It also gave the starting volume.", "unused_percentage": "Where the design's additive is \"none\", nothing is added, and the percentage beside it has no effect.", "run_times": ["search of arrangements with the learned potential PET-MAD (32 atoms): 91 s on 16 vCPUs (Intel Xeon).", "r²SCAN relaxation of the cell (32 atoms): 1,726 s on 16 vCPUs (Intel Xeon).", "r²SCAN relaxation of the cell (32 atoms): 1,280 s on 60 vCPUs (Intel Xeon).", "r²SCAN bands in the DFT code (32 atoms): 153 s on 60 vCPUs (Intel Xeon)."]}